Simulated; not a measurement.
{"formula": "YTi2O5", "space_group": "Pmmn", "property": "surface energy and band edges", "of": {"face": "(0 1 0)", "termination": "O, with Ti at 0.17 Å beneath it as cut"}, "method": {"name": "r²SCAN on a slab, with HSE06 for the band edges that are marked so", "program": "dft", "known_error": "Magnets with a gap are untested, and on ten faces of other crystals ionisation energies were on average 0.8 eV too low in r²SCAN and 0.4 eV off in HSE06, and up to 1.7 and 1.1 too low."}, "notes": ["The slab was started in the crystal's magnetic order, and no other was tried at the face.", "The band edges are the crystal's own, and leave out the face's states in the gap.", "The cut breaks 11.6 Ti–O (2.05 Å) bonds per nm², for the two new faces together.", "The slab's atoms weren't shaken in DFT, so any distortion that orders the orbitals at the face may have been missed. In our tests with a U on six faces whose ions have a choice of orbitals, shaking lowered two surface energies, by 12 and 23%.", "The slab is bare and stoichiometric. A learned potential (PET-OMat) chose its cut and starting positions, from which r²SCAN relaxed it, with its middle held. A reconstruction may have been missed.", "The remaining notes are on the crystal's structure and ground state.", "r²SCAN can choose the wrong magnetic order, or give one to a crystal that really has none."], "caution": "Some of these results are doubtful; see the notes after them.", "values": {"surface_energy_J_per_m2": 0.87, "ionisation_energy_eV": 2.7, "electron_affinity_eV": 2.47, "ionisation_energy_hse06_eV": 2.67, "electron_affinity_hse06_eV": 1.96, "gap_at_face_eV": 0.1, "filled_surface_states_above_valence_top_eV": 0.13, "tensile_surface_stress_averaged_over_directions_N_per_m": 1.8, "outer_atoms_move_out_from_slab_middle_A": {"O": 0.11}}, "structure": {"origin_choice": 2, "cell": {"a": 3.519, "b": 11.743, "c": 4.918}, "sites": [["Y", "2a", 0.25, 0.25, 0.1428], ["Ti", "4e", 0.25, 0.5942, 0.4002], ["O", "2b", 0.25, 0.75, 0.5554], ["O", "4e", 0.25, 0.0801, 0.4276], ["O", "4e", 0.25, 0.6353, 0.0545]], "relaxed_in": "r²SCAN", "starting_structure": "a calculated one from the Alexandria database", "slab": {"atoms": 64, "thickness_A": 23.5, "surface_cell": {"a": 4.92, "b": 7.04, "gamma": 90.6}}}, "ground_state": {"method": "r²SCAN", "program": "dft", "energy_above_hull_meV_per_atom": 74, "magnetic_order": "antiferromagnetic"}, "notes_on_the_results": {"notes": ["HSE06 was run on a mesh that is coarse for a slab with no gap, so its band edges are less sure.", "HSE06 changes the step in potential across the face by 0.5 eV, far more than usual, so its band edges are less sure.", "The surface stress isn't converged with thickness: a thinner slab gives 2.8 N/m.", "In r²SCAN+U (U = 1.4 eV on Ti) the crystal is a metal. Here it's relaxed and cut without the U, which our slabs keep only for closed shells, or for magnets with a clear gap. The slab's d or f electrons may still have settled in other orbitals than the crystal's, which isn't checked directly.", "The remaining notes are on the crystal's structure and ground state.", "In its magnetic order, a distortion strains the crystal by up to 0.5% and shifts atoms by up to 0.05 Å, which is averaged out in the structure that is given.", "In r²SCAN, a gap as narrow as this crystal's is often half the real one, or less."]}, "run_times": {"this_property": ["The learned potential PET-OMat, first guess at the structure, which DFT may not use (32 atoms): 12 s on 4 vCPUs (AMD EPYC).", "The learned potential PET-OMat, screening and relaxations of candidate slabs, 5 runs: from 8 s (at most 96 atoms) to 7.1 min (at most 200 atoms, 6 faces) on 16 vCPUs (AMD EPYC), summing to 17 min.", "r²SCAN relaxation in a fixed cell, 9 runs (spin-polarised, cell with vacuum): from 65 s (32 atoms, 48 k-points, 2 steps) to 34 min (160 atoms, 8 k-points, 16 steps) on 16 vCPUs (AMD EPYC), summing to 78 min.", "r²SCAN relaxation in a fixed cell (160 atoms, 18 k-points, spin-polarised, cell with vacuum, 5 steps): 8.1 min on 32 vCPUs (AMD EPYC).", "r²SCAN single point, 12 runs (spin-polarised): from 19 s (32 atoms, 15 k-points, cell with vacuum) to 16 min (160 atoms, 32 k-points, cell with vacuum) on 16 vCPUs (AMD EPYC), summing to 43 min.", "r²SCAN single point (192 atoms, 25 k-points, spin-polarised, cell with vacuum): 11 min on 32 vCPUs (Intel Xeon).", "r²SCAN single point with band energies, 3 runs (spin-polarised): from 11 s (32 atoms, 24 k-points, bands at 1 k-point) to 4.7 min (64 atoms, 88 k-points, bands at 29 k-points, cell with vacuum) on 16 vCPUs (AMD EPYC), summing to 5.1 min.", "HSE06 single point with band energies, 3 runs (32 atoms, 24 k-points, spin-polarised): from 72 s to 2.2 min (both of those: bands at 6 k-points) on 16 vCPUs (AMD EPYC), summing to 4.9 min.", "PBEsol+U single point, 2 runs (32 atoms, 6 k-points, spin-polarised): 12 to 13 s each on 4 vCPUs (AMD EPYC).", "PBEsol+U search for the lowest filling of the orbitals (32 atoms, 6 k-points, spin-polarised, light settings): 3.5 min on 4 vCPUs (AMD EPYC).", "HSE06 single point (32 atoms, 15 k-points, spin-polarised, cell with vacuum): 8.7 min on 16 vCPUs (AMD EPYC).", "HSE06 single point, 2 runs (spin-polarised, cell with vacuum): 8.7 min (96 atoms, 6 k-points) and 40 min (128 atoms, 4 k-points) on 32 vCPUs.", "Together these used 78 vCPU-hours.", "These runs were for 3 cuts of its faces together."]}}